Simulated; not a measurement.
{"formula": "InHfRuO6", "space_group": "P4_2nm", "property": "magnetic ordering temperature, exchange couplings and magnons", "method": {"name": "r²SCAN linear response, with a classical Monte Carlo", "program": "The DFT code and UppASD 6.0.2", "known_error": "On insulators it came within a fifth of the measured ordering temperature for 10 of 16 in our first test, but within a quarter for only 3 of 11 in a second, where it gave 0.5 to 5 times the measured one."}, "notes": ["The spins are turned slightly, with all the electrons free to relax, and the energy is mapped on E = −Σ J e·e over pairs of unit vectors, so a positive J favours parallel spins.", "The magnons are from linear spin-wave theory without anisotropy.", "The response is on a k-mesh of 75 points, with 372 empty bands and a smearing of 0.05 eV.", "Moments on 4d and 5d elements, here Ru, often shrink when they're turned far, which this model leaves out. Of the insulators on which we first tested this response against measurement, only one had such spins.", "The Curie–Weiss temperature is much rougher than an ordering temperature, and can have the wrong sign where couplings compete.", "A coupling's neighbours are the number of such pairs that an atom of its first site has, on average.", "With the same couplings, quantum spins S would have mean-field and Curie–Weiss temperatures (S + 1)/S times as large as these classical ones.", "An element's sites are numbered as they come in the structure.", "The values leave out spin–orbit coupling.", "The remaining notes are on the crystal's structure and ground state.", "The magnetic orders were compared without spin–orbit coupling, which is strong on Ru, and can change which is lowest.", "r²SCAN can choose the wrong magnetic order, or give one to a crystal that really has none."], "caution": "Some of these results are doubtful; see the notes after them.", "structure": {"cell": {"a": 4.781, "c": 9.498}, "sites": [["In", "2a", 0, 0, 0], ["Hf", "2a", 0, 0, 0.3314], ["Ru", "2a", 0, 0, 0.6657], ["O", "4c", 0.1851, 0.1851, 0.5073], ["O", "4c", 0.1933, 0.1933, 0.8178], ["O", "4c", 0.2111, 0.2111, 0.1726]], "relaxed_in": "r²SCAN", "starting_structure": "a calculated one from the Alexandria database"}, "values": {"neel_temperature_K": 48, "mean_field_temperature_K": 81, "curie_weiss_temperature_K": -113, "model_keeps_the_order": true, "magnon_bandwidth_meV": 16, "fastest_magnon_speed_km_per_s": 7.8, "slowest_magnon_speed_km_per_s": 2.6, "mean_spins_with_what_they_induce_μB": {"Ru": 2.92}, "chief_couplings": [{"pair": "Ru–Ru", "distance_Å": 4.78, "neighbours": 4, "spins": "opposed", "J_meV": -5.35}, {"pair": "Ru–Ru", "distance_Å": 5.83, "neighbours": 8, "spins": "half opposed", "J_meV": -0.78}, {"pair": "Ru–Ru", "distance_Å": 6.76, "neighbours": 2, "spins": "parallel", "J_meV": -0.72}, {"pair": "Ru–Ru", "distance_Å": 6.76, "neighbours": 2, "spins": "parallel", "J_meV": 0.01}]}, "ground_state": {"method": "r²SCAN", "program": "dft", "energy_above_hull_meV_per_atom": 42, "magnetic_order": "antiferromagnetic"}, "notes_on_the_results": {"notes": ["In this calculation it is an insulator. The moment on O1 (0.11 μB) counts as induced, and not as a spin.", "All of one atom's couplings add up to: Ru +21.0 meV. In such a sum each counts as positive where it favours this order. The model fades them out between 7 and 14 Å, and each sum is of the faded ones, though the chief couplings are given whole. In the model, parallel spins lie 25 meV per spin above this order, with the structure held.", "In the model this order is stable against every small turn, so no spiral, canting or other order lies lower.", "In one direction its order has next to no stiffness, since its layers or chains are hardly coupled or since couplings cancel, and a lone layer or chain of such spins never quite orders. So the Monte Carlo's figure is only an estimate: the temperature at which the order spreads across the finite sample that was simulated, or across one of its layers. Whether and where the real crystal orders would depend on its anisotropy and on quantum fluctuations, which are left out.", "In our tests this response put near neighbours' couplings up to about 4 meV too far in favour of the order that it started from. With couplings as weak as these, that can decide whether the order is stable, and raise its temperature and its magnons' energies and speeds.", "The remaining notes are on the crystal's structure and ground state.", "Without a U, the gap in r²SCAN of a compound with moments on an open d shell can be several times too narrow."]}, "run_times": {"this_property": ["r²SCAN single point (36 atoms, 32 k-points, spin-polarised, light settings): 60 s on 4 vCPUs (Intel Xeon).", "r²SCAN single point with exchange couplings (36 atoms, 75 k-points, spin-polarised): 30 min on 16 vCPUs (Intel Xeon).", "UppASD, classical Heisenberg Monte Carlo temperature scan with the model's ground state and spin waves (4 spins and 196 couplings per cell, supercells of some thousands of spins): 32 s on 16 vCPUs (AMD EPYC).", "Together these used 8.3 vCPU-hours."]}}